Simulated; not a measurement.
{"formula": "Ba3ZrSn2O9", "space_group": "P-3m1", "property": "electronic permittivity and Born charges", "method": {"name": "HSE06 perturbation theory, with the ions held, on the structure from r²SCAN", "program": "dft", "known_error": "In our tests of HSE06 on 19 crystals without moments, the electronic permittivity was typically 2% from the measured one, and at worst 35% too low."}, "notes": ["The indices and the reflectance, at normal incidence, hold well below the gap and above the vibrations, and the polarisability is by Clausius and Mossotti's relation. A single permittivity is a mean over directions, and the single index and the reflectance follow from the mean electronic permittivity. The principal indices are listed lowest first, and the birefringence is their spread.", "Tensors have x along a and y in the plane of a and b, and a Born tensor is that of the atom at its site's listed position, with a row for each direction of the field. An element's sites are numbered in the structure's order.", "The structure's stability wasn't tested in HSE06.", "The values leave out spin–orbit coupling.", "The remaining notes are on the crystal's structure and ground state.", "The gap in r²SCAN is typically 20 to 30% too narrow, by our tests."], "values": {"electronic_permittivity": 4.09, "refractive_index": 2.02, "principal_refractive_indices": [2.022, 2.023, 2.023], "birefringence": 0.001, "reflectance_below_the_gap": 0.114, "electronic_polarisability_Å3_per_formula_unit": 26.1, "electronic_permittivity_tensor": [[4.09, 0, 0], [0, 4.09, 0], [0, 0, 4.09]], "born_charges_e": [{"site": "Ba1", "mean": 2.75, "tensor": [[2.7, 0, 0], [0, 2.7, 0], [0, 0, 2.84]]}, {"site": "Ba2", "mean": 2.74, "tensor": [[2.76, 0, 0], [0, 2.76, 0], [0, 0, 2.69]]}, {"site": "Zr", "mean": 5.57, "tensor": [[5.57, 0, 0], [0, 5.57, 0], [0, 0, 5.56]]}, {"site": "Sn", "mean": 4.59, "tensor": [[4.59, 0, 0], [0, 4.59, 0], [0, 0, 4.6]]}, {"site": "O1", "mean": -2.43, "tensor": [[-1.99, 0, 0], [0, -2.86, -0.56], [0, -0.62, -2.44]]}, {"site": "O2", "mean": -2.61, "tensor": [[-2.93, 0.55, -0.8], [0.55, -2.3, 0.46], [-0.76, 0.44, -2.61]]}]}, "structure": {"cell": {"a": 5.875, "c": 7.197}, "sites": [["Ba", "1a", 0, 0, 0], ["Ba", "2d", "1/3", "2/3", 0.3302], ["Zr", "1b", 0, 0, 0.5], ["Sn", "2d", "1/3", "2/3", 0.8339], ["O", "3e", 0.5, 0, 0], ["O", "6i", 0.1677, 0.8323, 0.6683]], "relaxed_in": "r²SCAN", "starting_structure": "a calculated one from the Alexandria database"}, "ground_state": {"method": "r²SCAN", "program": "dft", "energy_above_hull_meV_per_atom": 0, "magnetic_order": "none"}, "run_times": {"this_property": ["HSE06 single point (15 atoms, 18 k-points): 11 s on 16 vCPUs (AMD EPYC).", "HSE06 DFPT permittivity and Born charges with their ground state (15 atoms, 18 k-points, further k-points of its own for the field's response): 43 s on 16 vCPUs (AMD EPYC).", "Together these used 14 vCPU-minutes."]}}